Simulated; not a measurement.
{"formula": "Sr2MnGeSe5", "space_group": "Cmc2_1", "property": "magnetic moments under pressure", "method": {"name": "r²SCAN+rVV10, from cells of slightly less and more volume with the shape and atoms relaxed, at 0 K", "program": "dft", "known_error": "In our tests of r²SCAN on three strongly magnetic metals, the net moment's fall with pressure was within 12% of the measured one in two of them, but three times too small in YFe₂, and in 29 crystals whose d ln m/d ln V was 1 or more, another meta-GGA found no magnetic order in half, and typically differed by a factor of two in the rest."}, "notes": ["The remaining notes are on the crystal's structure and ground state.", "r²SCAN+rVV10 can give a metal moments that are too large, or that the real one lacks, and can choose the wrong order."], "caution": "The crystal's structure or ground state is in some doubt; see the notes after the results.", "values": {"log_moment_slope_with_log_volume": 0.07, "hydrostatic_bulk_modulus_GPa": 42.3}, "structure": {"cell": {"a": 3.966, "b": 19.097, "c": 12.239}, "sites": [["Sr", "4a", 0, 0.1235, 0], ["Sr", "4a", 0, 0.1274, 0.3701], ["Mn", "4a", 0, 0.2224, 0.7218], ["Ge", "4a", 0, 0.4357, 0.1269], ["Se", "4a", 0, 0.0368, 0.7388], ["Se", "4a", 0, 0.2914, 0.3593], ["Se", "4a", 0, 0.3184, 0.069], ["Se", "4a", 0, 0.3525, 0.6865], ["Se", "4a", 0, 0.4954, 0.9603]], "relaxed_in": "r²SCAN+rVV10", "starting_structure": "a calculated one from the Alexandria database"}, "ground_state": {"method": "r²SCAN+rVV10", "program": "dft", "energy_above_hull_meV_per_atom": 41, "magnetic_order": "antiferromagnetic", "kind_of_order_is_decided_in_this_method": false}, "notes_on_the_results": {"notes": ["With 2% less and more volume (steps of 0.02 in ln V), and the shape and atoms relaxed, in the same magnetic order, the pressure changes by +0.88 and −0.81 GPa, which is a bulk modulus of 42.3 GPa. Each 1% of volume changes a by 0.19%, b by 0.49% and c by 0.32%.", "The integral of the spin density's size, which is 0.55 μB per atom, changes by −0.13% when squeezed and by +0.14% when stretched, so d ln m/d ln V is 0.07.", "The remaining notes are on the crystal's structure and ground state.", "The magnetic order is undecided, since the lowest states are too close to rank with confidence.", "The ground state's bands, in r²SCAN+rVV10, touch or overlap only slightly, and that functional can close a real gap."]}, "run_times": {"this_property": ["r²SCAN+rVV10 relaxation in a fixed cell, 6 runs (36 atoms, 96 k-points, spin-polarised): from 4.4 min (4 steps) to 10 min (8 steps) on 16 vCPUs (Intel Xeon), summing to 43 min."]}}